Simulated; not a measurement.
{"material": "amorphous In₆₀Sn₄₀ oxide", "family": "amorphous oxide semiconductors", "design": {"base": "Sn", "second": "In", "second_percent": 60, "third": null, "third_percent": 0, "fourth": null, "fourth_percent": 0}, "nominal_atomic_percent": {"In": 22.22, "O": 62.96, "Sn": 14.81}, "method": "One cell of this glass, which learned potentials quenched from the melt and DFT then relaxed. One cell's values scatter about the glass's. Springs kept the hot anions from pairing. So fast a quench leaves more disorder than a real glass has, and the composition may really crystallise or unmix. VASP then calculated the cells in r²SCAN+rVV10 at one k-point, without spin. A cell counts as relaxed if no force is over 0.15 eV/Å. A learned potential proposes how the ions follow a strain or a field, and directions in which it slides are pinned. That can leave one cell's modulus a fifth too high. The moduli are Voigt's averages, an upper bound. Neighbours are counted within 1.32 times the cation's usual distance to its three nearest anions, and their means are over the cations. The mean bond length averages each kind of bond's median. The formation energy is from the elements' crystals and molecules, whose runs had their own cutoff and k-meshes, with no correction. The electrons' responses are plain r²SCAN's. ε∞ is from our DFT code, by perturbation theory on a 3×3×3 mesh, with the cells as VASP had relaxed them. The ions' part of κ is VASP's, with Born charges from a finite field at one k-point. The spectrum is VASP's, of independent electrons on a 3×3×3 mesh, with the empty bands raised by HSE06's shift. Tauc's line is fitted where α is 30,000 to 200,000 per cm, and no gap is given where it ends well below the cells' lowest transitions. The index is at 633 nm, from our DFT code's ε∞, with that spectrum's dispersion.", "check_against_measurements": {"summary": "Against measurements on dense films and bulk glasses of oxides and oxynitrides, this method's mean error, and its root-mean-square error in a change, were: density 1% low and 5% (45 cases); Young's modulus 18% low and 21% (29 cases); index 1% high and 3% (34 cases); dielectric constant κ 3% low and 37% (76 cases); Tauc gap 13% low and 23% (31 cases, and 1 with no value). Over amorphous materials of all sorts, they were 1% high and 2% for 50 bond lengths, and 1% high and 13% for 53 coordination numbers. No formation energy or thermal conductivity was compared. Those cases had ε∞ from VASP's finite field at one k-point, so the index and κ with our DFT code's ε∞ haven't been compared with measurements.", "properties": {"density": {"bar": "met", "least_change_taken_as_resolved": "12%"}, "Young's modulus": {"bar": "missed, with an error in a change of 21% (23% among films), against a bar of 11% and 64% for predicting no change", "least_change_taken_as_resolved": "26%"}, "refractive index": {"bar": "missed, with an error in a change of 4.1% among films, against a bar of 3.5% and 19% for predicting no change", "least_change_taken_as_resolved": "7%"}, "dielectric constant κ": {"bar": "missed, with an error in a change of 37% (45% among films), against a bar of 15% and 90% for predicting no change", "least_change_taken_as_resolved": "57%"}, "mean bond length": {"bar": "missed, with an error in a change of 2.7% among films, against a bar of 2% and 22% for predicting no change", "least_change_taken_as_resolved": "4%"}, "mean coordination number": {"bar": "missed, with an error in a change of 13% (15% among films), against a bar of 10% and 69% for predicting no change", "least_change_taken_as_resolved": "17%"}}}, "atoms_in_the_cell": {"In": 22, "O": 63, "Sn": 15}, "density_g_per_cm3": 6.683, "youngs_modulus_gpa": 103.501, "mean_coordination": 5.703, "mean_bond_length_angstrom": 2.122, "formation_energy_ev_per_atom": -1.757, "static_dielectric_constant": 17.474, "refractive_index": 2.173, "bulk_modulus_gpa": 96.146, "shear_modulus_gpa": 39.187, "electronic_dielectric_constant": 4.421, "hse06_gap_between_levels_at_gamma_ev": 2.038, "failures": [], "structure_from_the_learned_potential": {"cubic_cell_side_angstrom": 10.982, "positions_angstrom": {"In": [[5.643, 0.647, 0.637], [3.513, 10.707, 3.846], [1.448, 2.396, 5.829], [6.018, 6.566, 6.935], [9.172, 8.032, 7.138], [4.139, 2.972, 3.687], [0.205, 8.381, 9.665], [8.482, 2.264, 0.464], [2.964, 10.241, 9.663], [10.246, 4.931, 6.99], [4.97, 7.321, 2.118], [5.486, 3.866, 0.637], [7.614, 2.993, 7.87], [6.975, 4.68, 4.469], [0.562, 10.831, 1.382], [9.456, 10.158, 4.182], [6.682, 1.031, 3.499], [5.936, 8.691, 9.862], [1.777, 6.425, 1.608], [3.387, 8.44, 7.042], [10.547, 5.225, 10.242], [9.627, 6.739, 4.015]], "O": [[9.662, 4.057, 1.018], [8.864, 6.434, 10.84], [8.737, 4.879, 3.35], [6.531, 8.258, 0.84], [4.824, 8.89, 3.536], [0.445, 6.984, 3.157], [3.924, 8.242, 9.119], [6.157, 5.448, 2.158], [1.512, 0.861, 7.408], [4.766, 0.84, 2.623], [6.745, 2.244, 1.591], [8.472, 7.368, 2.422], [10.018, 9.78, 7.951], [10.599, 2.692, 7.22], [5.711, 2.194, 7.403], [10.52, 6.797, 8.353], [2.897, 3.29, 7.304], [10.033, 9.646, 2.255], [1.266, 4.385, 1.613], [3.039, 7.093, 3.084], [1.519, 1.774, 1.592], [2.506, 9.725, 5.544], [3.814, 3.481, 1.703], [3.979, 6.104, 7.652], [10.943, 8.734, 5.277], [1.674, 9.16, 8.142], [5.163, 2.187, 10.267], [9.304, 9.093, 10.474], [7.68, 10.9, 0.347], [2.86, 1.64, 4.562], [2.348, 7.093, 5.827], [4.162, 4.718, 4.829], [8.632, 1.133, 3.996], [8.438, 3.736, 5.99], [10.583, 0.633, 9.983], [7.41, 9.892, 3.13], [6.976, 10.15, 8.66], [1.404, 9.637, 10.886], [10.875, 2.877, 4.318], [4.233, 0.169, 8.095], [5.774, 10.869, 5.218], [8.215, 9.043, 5.527], [3.612, 4.248, 10.035], [5.419, 8.589, 6.574], [1.045, 4.581, 5.953], [9.126, 4.501, 8.763], [3.65, 6.609, 0.639], [6.108, 2.87, 4.307], [9.945, 1.409, 1.657], [7.479, 7.444, 8.266], [1.813, 9.863, 2.954], [6.545, 4.811, 7.927], [0.789, 3.544, 9.949], [9.208, 6.346, 5.926], [8.222, 1.791, 9.47], [6.51, 6.679, 4.926], [7.33, 4.322, 10.891], [4.624, 10.068, 10.882], [10.725, 0.432, 5.419], [5.78, 6.478, 9.985], [8.073, 1.051, 6.898], [2.489, 1.584, 9.828], [1.045, 6.63, 10.643]], "Sn": [[2.353, 3.144, 0.343], [8.125, 5.536, 1.53], [8.277, 9.147, 1.35], [3.82, 6.249, 9.703], [1.72, 8.191, 4.185], [6.391, 8.885, 4.722], [8.784, 10.792, 9.429], [0.579, 1.886, 8.861], [10.926, 2.997, 2.344], [9.378, 1.998, 5.574], [6.124, 0.228, 7.152], [2.895, 5.167, 6.221], [7.581, 5.751, 9.404], [4.07, 2.238, 8.567], [0.693, 10.139, 6.653]]}}, "structure_relaxed_by_dft": {"cubic_cell_side_angstrom": 10.971, "positions_angstrom": {"In": [[5.639, 0.656, 0.636], [3.506, 10.697, 3.842], [1.444, 2.396, 5.823], [6.001, 6.575, 6.931], [9.177, 8.026, 7.123], [4.134, 2.968, 3.678], [0.214, 8.361, 9.664], [8.477, 2.26, 0.462], [2.955, 10.23, 9.667], [10.219, 4.917, 6.976], [4.973, 7.312, 2.143], [5.463, 3.889, 0.613], [7.602, 2.989, 7.863], [6.955, 4.68, 4.464], [0.554, 10.82, 1.374], [9.455, 10.144, 4.169], [6.677, 1.04, 3.483], [5.926, 8.684, 9.861], [1.794, 6.423, 1.606], [3.386, 8.456, 7.043], [10.549, 5.228, 10.225], [9.62, 6.705, 4.004]], "O": [[9.656, 4.054, 1.012], [8.863, 6.432, 10.825], [8.724, 4.853, 3.34], [6.522, 8.233, 0.843], [4.816, 8.9, 3.528], [0.444, 6.97, 3.142], [3.911, 8.241, 9.118], [6.147, 5.437, 2.162], [1.521, 0.86, 7.407], [4.75, 0.848, 2.616], [6.737, 2.262, 1.587], [8.469, 7.348, 2.413], [9.999, 9.792, 7.934], [10.589, 2.687, 7.22], [5.706, 2.182, 7.401], [10.52, 6.782, 8.342], [2.885, 3.29, 7.306], [10.026, 9.626, 2.246], [1.259, 4.392, 1.606], [3.043, 7.081, 3.11], [1.514, 1.773, 1.592], [2.502, 9.726, 5.546], [3.808, 3.478, 1.7], [3.963, 6.092, 7.655], [10.924, 8.717, 5.29], [1.658, 9.146, 8.145], [5.16, 2.188, 10.247], [9.302, 9.075, 10.46], [7.677, 10.886, 0.341], [2.854, 1.639, 4.56], [2.343, 7.094, 5.834], [4.165, 4.709, 4.84], [8.621, 1.125, 4.0], [8.428, 3.725, 5.983], [10.583, 0.623, 9.992], [7.4, 9.882, 3.118], [6.967, 10.137, 8.656], [1.409, 9.601, 10.896], [10.864, 2.877, 4.316], [4.227, 0.151, 8.077], [5.766, 10.865, 5.204], [8.205, 9.056, 5.533], [3.601, 4.254, 10.034], [5.417, 8.6, 6.573], [1.036, 4.592, 5.944], [9.118, 4.494, 8.756], [3.676, 6.597, 0.66], [6.099, 2.866, 4.314], [9.931, 1.406, 1.668], [7.485, 7.44, 8.246], [1.794, 9.854, 2.961], [6.547, 4.812, 7.891], [0.791, 3.54, 9.933], [9.182, 6.335, 5.917], [8.24, 1.79, 9.451], [6.484, 6.691, 4.905], [7.316, 4.322, 10.864], [4.621, 10.067, 10.871], [10.727, 0.436, 5.411], [5.76, 6.467, 9.943], [8.068, 1.031, 6.894], [2.487, 1.571, 9.829], [1.115, 6.602, 10.589]], "Sn": [[2.347, 3.142, 0.344], [8.11, 5.523, 1.519], [8.27, 9.127, 1.344], [3.783, 6.257, 9.704], [1.714, 8.18, 4.186], [6.387, 8.883, 4.714], [8.779, 10.775, 9.416], [0.577, 1.878, 8.857], [10.911, 2.998, 2.344], [9.365, 1.986, 5.576], [6.121, 0.214, 7.139], [2.889, 5.171, 6.218], [7.576, 5.751, 9.382], [4.059, 2.218, 8.55], [0.695, 10.133, 6.651]]}}, "run_times": ["r²SCAN response to a field in our DFT code, 4 runs (97 to 100 atoms): 28 s each on one H100."]}